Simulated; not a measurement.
{"material": "amorphous SiO₂/largely crystalline HfO₂ with an oxide layer of 50% Li and 50% Mg", "family": "dipole layers between amorphous silica and largely crystalline hafnia", "design": {"dopant": "Li", "codopant": "Mg", "share": 50}, "added_cations_1e14_per_cm2": {"Li": 3.63, "Mg": 3.63}, "method": "Learned potentials made this structure. NEP89 quenched the two films, and PET-MAD relaxed them, and then, with every mass set to 25 u, melted the middle of the stack at 5000 K, held it at 3200 K for 4.5 ps, cooled it to 1400 K in 9 ps and then to 100 K, and relaxed it. r²SCAN at 500 eV (PAW, Γ point, dipole correction) then relaxed it for up to 12 steps, towards 0.12 eV/Å. Atoms tagged 0 stayed where the potentials put them, and those tagged 2 moved as one body. The undoped stacks' and crystalline oxides' values were calculated beforehand in the DFT code, with the same PAW files. A threshold shift is the vacuum step of a blank, which is the same stack with a layer of HfO₂, less this stack's.", "check_against_measurements": "This method missed its check: for six elements, differences between mean shifts were 0.32 V off, where 0.25 was allowed and predicting no change gives 0.44. That supports a large change's direction, and not its size. The other quantities are unchecked. No measured shift was compared for Li.", "limits": "There is no silicon channel, gate metal or fixed charge, and the layer was put at the interface by hand. The potentials have no explicit long-range electrostatics. PET-MAD's energies favour large dipoles more than r²SCAN's do, so it probably exaggerates differences between layers. The slab's free faces can set its gap. The melt's height is fixed by an assumed volume for each oxide, which the added thickness mostly repeats.", "note": "This is one small glass. Its step scatters from glass to glass by 0.6 to 1.2 V, depending on the layer, so only the mean of many is a prediction. A state's shares are as the DFT code divides it among the atoms, and another division would give other shares.", "zero_of_the_shifts": "The blank only adds HfO₂ to HfO₂, which should shift nothing, yet its vacuum step lies 0.26 ± 0.05 V from that of the stack with no layer, for an unknown cause. So the zero of these shifts is unsure by about that much, and those from the blank were mostly more negative than the measured ones.", "threshold_shift_of_all_cells_V": {"mean": -0.678, "standard_error": 0.085, "cells": 128, "mean_from_the_stack_with_no_layer": -0.414}, "r2SCAN": {"vacuum_step_hafnia_less_silica_eV": -1.364, "slab_gap_eV": 4.106, "highest_filled_state_shares": {"O": 0.94, "Si": 0.0, "Hf": 0.04, "Mg": 0.01, "Li": 0.01}, "lowest_empty_state_shares": {"O": 0.4, "Si": 0.0, "Hf": 0.6, "Mg": 0.0, "Li": 0.0}, "threshold_shift_V": -0.18, "largest_force_left_eV_per_angstrom": 0.073, "dopants": {"Li": {"effective_coordination_number": 3.85, "oxygen_bond_angstrom": 2.022, "share_of_its_oxygens_on_Si": 0.38, "share_of_its_oxygens_on_Hf": 0.88}, "Mg": {"effective_coordination_number": 4.01, "oxygen_bond_angstrom": 2.011, "share_of_its_oxygens_on_Si": 0.67, "share_of_its_oxygens_on_Hf": 0.6}}, "Si_O_Si_bridges": 42, "oxygens_on_one_Si": 13, "O_O_bonds": 0}, "structure_from_the_learned_potentials": {"cell_angstrom": [10.5, 10.5, 28.0], "elements": "O Si Si Si O O O Si O O O O O O O Si O O Si Si O O Si O O Si O O Si O Si O Si O Si O O O Si O O O O O Si Si O O O Si O O O O Si O O Si O O O O O Si O Si O Si Si Si O O O O O Hf O Hf O O Hf Hf Hf Hf Hf O O O Hf O O O O Hf O Hf O O O O O O O O O O O O O Hf O Hf Hf O Hf Hf O O O O Hf Hf O O O Hf O O Hf O Hf Hf Hf O O O Hf O O O O Hf O O Mg Li O Li Mg O O Mg O O O Mg Li Li", "tags": "11101010011010101100010010001110100001111110111101101010100001010011101011112111111121212122222122121222122212212221111121112221112222112212212111111111111111", "positions_angstrom": [[5.516, 7.367, 13.6], [6.617, 10.173, 10.225], [0.852, 10.022, 13.763], [6.634, 8.382, 7.576], [0.273, 6.741, 13.083], [3.826, 2.789, 8.89], [8.152, 0.262, 10.374], [9.465, 2.589, 8.343], [0.504, 2.255, 7.879], [8.2, 7.625, 13.546], [0.359, 5.423, 10.384], [0.215, 10.23, 7.837], [10.277, 0.974, 11.694], [9.564, 5.928, 6.156], [6.347, 9.529, 11.666], [0.152, 10.073, 6.201], [9.777, 4.173, 12.504], [5.367, 3.305, 10.881], [8.408, 1.641, 5.906], [4.251, 2.934, 7.351], [5.741, 6.997, 7.577], [3.176, 0.903, 16.306], [5.97, 5.375, 7.498], [7.142, 5.053, 6.435], [7.487, 4.749, 11.377], [5.689, 0.572, 6.169], [8.088, 7.968, 7.032], [10.138, 7.206, 8.466], [1.639, 1.402, 11.444], [1.833, 4.844, 12.562], [6.095, 4.72, 10.553], [8.391, 1.663, 7.541], [4.482, 2.098, 10.237], [6.766, 9.087, 9.018], [2.854, 0.858, 6.214], [1.548, 0.157, 5.542], [4.211, 0.313, 5.499], [1.383, 0.548, 10.015], [0.069, 7.007, 10.025], [7.571, 4.102, 13.988], [5.18, 5.939, 11.197], [1.699, 8.842, 14.537], [1.196, 2.947, 11.128], [4.683, 4.481, 7.051], [1.792, 6.263, 13.349], [4.741, 6.22, 12.761], [4.716, 4.843, 13.569], [9.234, 2.55, 9.915], [3.076, 2.492, 6.289], [3.13, 2.416, 15.648], [9.303, 7.518, 11.05], [6.43, 4.784, 8.934], [3.189, 6.987, 12.838], [9.149, 4.119, 7.947], [8.183, 3.85, 12.534], [2.651, 0.53, 7.824], [1.196, 8.052, 10.382], [9.586, 7.378, 6.933], [9.504, 0.503, 5.508], [8.792, 3.213, 5.508], [6.974, 1.133, 5.318], [5.496, 0.837, 9.938], [6.045, 9.573, 6.663], [9.531, 7.703, 12.676], [5.433, 1.809, 7.205], [8.686, 4.574, 6.453], [7.873, 10.186, 14.75], [8.895, 1.504, 11.101], [0.602, 4.361, 11.581], [1.196, 0.878, 8.458], [7.973, 2.265, 12.177], [10.424, 8.464, 6.036], [8.211, 2.559, 19.062], [4.871, 5.097, 18.585], [4.992, 7.786, 19.014], [1.518, 7.596, 16.395], [10.155, 1.27, 20.867], [2.829, 4.464, 18.634], [10.395, 9.08, 16.778], [8.294, 5.13, 18.405], [5.953, 3.888, 15.102], [9.879, 6.311, 18.402], [3.372, 1.299, 18.328], [9.21, 0.134, 16.126], [6.655, 5.049, 22.255], [4.953, 10.386, 18.145], [4.906, 9.001, 22.62], [6.26, 8.118, 16.721], [4.906, 7.633, 21.15], [3.234, 3.202, 17.129], [3.151, 3.798, 20.67], [6.655, 6.517, 20.861], [10.158, 3.798, 20.673], [10.154, 5.047, 22.258], [3.153, 1.269, 20.864], [10.108, 2.976, 18.363], [4.902, 3.752, 22.62], [1.408, 8.998, 22.621], [2.759, 6.128, 17.444], [10.154, 6.517, 20.865], [5.871, 5.581, 16.089], [1.407, 3.751, 22.632], [1.404, 0.94, 22.682], [8.405, 0.944, 22.681], [1.847, 0.297, 12.692], [8.401, 6.196, 22.679], [6.662, 3.796, 20.672], [4.906, 0.942, 22.674], [7.751, 10.41, 17.618], [4.906, 2.383, 21.149], [6.662, 9.046, 20.666], [6.653, 9.155, 13.567], [1.404, 7.632, 21.147], [1.404, 6.194, 22.679], [8.406, 7.634, 21.147], [4.736, 6.752, 17.275], [4.916, 2.437, 19.091], [0.799, 4.856, 18.643], [3.546, 8.222, 16.289], [10.148, 0.967, 17.861], [10.155, 10.294, 22.253], [6.73, 8.972, 18.447], [1.675, 2.498, 19.039], [1.898, 6.085, 14.943], [3.157, 6.518, 20.865], [6.657, 10.298, 22.251], [10.157, 9.047, 20.666], [0.999, 7.75, 18.748], [6.652, 4.006, 18.534], [8.489, 7.884, 18.994], [1.404, 2.385, 21.156], [8.407, 2.387, 21.154], [3.154, 10.294, 22.251], [8.41, 3.752, 22.631], [9.993, 3.384, 16.544], [10.407, 6.348, 16.518], [3.154, 5.046, 22.256], [6.659, 1.268, 20.862], [1.967, 3.103, 14.823], [4.907, 6.194, 22.682], [8.408, 9.001, 22.623], [0.234, 9.724, 18.693], [3.154, 9.046, 20.664], [0.121, 0.51, 14.764], [4.641, 9.952, 16.234], [6.579, 1.341, 18.043], [6.531, 2.992, 16.831], [7.087, 6.847, 15.285], [0.2, 9.609, 10.874], [3.311, 1.71, 11.282], [4.491, 2.559, 14.789], [0.732, 4.475, 15.59], [10.242, 9.193, 12.81], [5.002, 9.826, 14.372], [2.072, 10.267, 18.637], [3.66, 8.464, 14.181], [3.538, 9.042, 18.866], [3.31, 3.522, 13.318]]}, "structure_after_r2SCAN": {"cell_angstrom": [10.5, 10.5, 28.0], "elements": "O Si Si Si O O O Si O O O O O O O Si O O Si Si O O Si O O Si O O Si O Si O Si O Si O O O Si O O O O O Si Si O O O Si O O O O Si O O Si O O O O O Si O Si O Si Si Si O O O O O Hf O Hf O O Hf Hf Hf Hf Hf O O O Hf O O O O Hf O Hf O O O O O O O O O O O O O Hf O Hf Hf O Hf Hf O O O O Hf Hf O O O Hf O O Hf O Hf Hf Hf O O O Hf O O O O Hf O O Mg Li O Li Mg O O Mg O O O Mg Li Li", "tags": "11101010011010101100010010001110100001111110111101101010100001010011101011112111111121212122222122121222122212212221111121112221112222112212212111111111111111", "positions_angstrom": [[5.556, 7.356, 13.568], [6.636, 10.172, 10.219], [0.893, 9.986, 13.687], [6.634, 8.382, 7.576], [0.32, 6.71, 13.041], [3.826, 2.789, 8.89], [8.176, 0.24, 10.372], [9.465, 2.589, 8.343], [0.504, 2.255, 7.879], [8.253, 7.603, 13.54], [0.371, 5.37, 10.314], [0.215, 10.23, 7.837], [10.327, 0.942, 11.666], [9.564, 5.928, 6.156], [6.363, 9.503, 11.646], [0.152, 10.073, 6.201], [9.846, 4.151, 12.48], [5.383, 3.314, 10.882], [8.408, 1.641, 5.906], [4.251, 2.934, 7.351], [5.741, 6.997, 7.577], [3.155, 0.887, 16.151], [5.97, 5.375, 7.498], [7.142, 5.053, 6.435], [7.554, 4.702, 11.324], [5.689, 0.572, 6.169], [8.088, 7.968, 7.032], [10.138, 7.206, 8.466], [1.68, 1.374, 11.414], [1.903, 4.848, 12.447], [6.138, 4.711, 10.543], [8.391, 1.663, 7.541], [4.511, 2.103, 10.229], [6.766, 9.087, 9.018], [2.854, 0.858, 6.214], [1.548, 0.157, 5.542], [4.211, 0.313, 5.499], [1.426, 0.518, 9.994], [0.085, 6.961, 10.008], [7.623, 4.116, 13.935], [5.262, 5.958, 11.162], [1.735, 8.804, 14.444], [1.228, 2.911, 11.078], [4.683, 4.481, 7.051], [1.855, 6.255, 13.254], [4.786, 6.229, 12.707], [4.738, 4.847, 13.504], [9.256, 2.527, 9.913], [3.076, 2.492, 6.289], [3.12, 2.392, 15.478], [9.326, 7.459, 11.032], [6.43, 4.784, 8.934], [3.24, 6.993, 12.733], [9.149, 4.119, 7.947], [8.25, 3.826, 12.496], [2.651, 0.53, 7.824], [1.232, 7.983, 10.379], [9.586, 7.378, 6.933], [9.504, 0.503, 5.508], [8.792, 3.213, 5.508], [6.974, 1.133, 5.318], [5.533, 0.85, 9.93], [6.045, 9.573, 6.663], [9.569, 7.666, 12.649], [5.433, 1.809, 7.205], [8.686, 4.574, 6.453], [7.912, 10.266, 14.626], [8.937, 1.469, 11.093], [0.65, 4.331, 11.52], [1.196, 0.878, 8.458], [8.036, 2.236, 12.182], [10.424, 8.464, 6.036], [8.212, 2.53, 18.887], [4.889, 5.084, 18.454], [5.024, 7.774, 18.843], [1.558, 7.579, 16.282], [10.173, 1.254, 20.692], [2.865, 4.447, 18.471], [10.395, 9.094, 16.621], [8.353, 5.059, 18.215], [5.974, 3.834, 14.984], [9.896, 6.292, 18.216], [3.373, 1.286, 18.168], [9.26, 0.206, 15.993], [6.673, 5.032, 22.08], [4.975, 10.384, 17.998], [4.924, 8.984, 22.445], [6.316, 8.077, 16.551], [4.924, 7.616, 20.974], [3.236, 3.197, 16.943], [3.168, 3.782, 20.494], [6.672, 6.5, 20.686], [10.176, 3.782, 20.497], [10.172, 5.031, 22.083], [3.171, 1.253, 20.689], [10.112, 2.993, 18.198], [4.92, 3.735, 22.445], [1.425, 8.981, 22.446], [2.796, 6.127, 17.322], [10.172, 6.501, 20.69], [5.952, 5.487, 16.036], [1.425, 3.734, 22.457], [1.422, 0.924, 22.507], [8.422, 0.928, 22.506], [1.9, 0.221, 12.609], [8.419, 6.179, 22.504], [6.68, 3.78, 20.497], [4.924, 0.926, 22.499], [7.8, 10.382, 17.483], [4.923, 2.366, 20.973], [6.68, 9.03, 20.491], [6.695, 9.154, 13.538], [1.422, 7.616, 20.972], [1.422, 6.178, 22.504], [8.423, 7.618, 20.972], [4.773, 6.731, 17.129], [4.902, 2.441, 18.919], [0.816, 4.84, 18.462], [3.59, 8.213, 16.16], [10.182, 0.974, 17.738], [10.173, 10.278, 22.077], [6.772, 8.942, 18.273], [1.688, 2.488, 18.868], [1.987, 6.048, 14.839], [3.174, 6.502, 20.69], [6.675, 10.281, 22.076], [10.175, 9.03, 20.49], [1.004, 7.735, 18.555], [6.666, 3.981, 18.344], [8.506, 7.843, 18.828], [1.422, 2.369, 20.981], [8.425, 2.37, 20.979], [3.172, 10.277, 22.076], [8.428, 3.736, 22.456], [10.007, 3.335, 16.363], [10.44, 6.329, 16.34], [3.172, 5.03, 22.081], [6.676, 1.252, 20.686], [1.961, 3.068, 14.637], [4.924, 6.178, 22.507], [8.426, 8.984, 22.447], [0.239, 9.721, 18.528], [3.172, 9.029, 20.489], [0.196, 0.522, 14.655], [4.637, 9.964, 16.108], [6.609, 1.298, 17.9], [6.535, 2.896, 16.684], [7.146, 6.752, 15.144], [0.278, 9.568, 10.844], [3.343, 1.699, 11.268], [4.495, 2.529, 14.639], [0.722, 4.46, 15.404], [10.269, 9.159, 12.756], [5.029, 9.848, 14.263], [2.084, 10.245, 18.482], [3.696, 8.485, 14.056], [3.578, 9.046, 18.69], [3.351, 3.525, 13.184]]}, "run_times": ["melt and quench of 2 cells with the learned potential PET-MAD, 64 runs (158 atoms): 2,810 to 4,881 s each on 4 vCPUs (AMD EPYC, Intel Xeon).", "r²SCAN relaxation, 128 runs (158 atoms): 86 to 916 s each on 16 vCPUs (AMD EPYC, Intel Xeon).", "HSE06 single point, 4 runs (158 atoms): 367 to 1,049 s each on 16 vCPUs (AMD EPYC, Intel Xeon)."]}